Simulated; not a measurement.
{"title": "A matched pair for the selective deposition of HfO₂: Hf(NMe₂)₄, with pyridine as the inhibitor, on oxidised Ru and on HfO₂", "precursor": "Hf(NMe₂)₄ [tetrakis(dimethylamido)hafnium]", "inhibitor": "pyridine", "series": ["Selective deposition: Hf(NMe₂)₄ [tetrakis(dimethylamido)hafnium], after pyridine, on two surfaces. The first is each member in turn, and the second is amorphous HfO₂ with 6.7 OH per nm²", "Selective deposition: Hf(NMe₂)₄ [tetrakis(dimethylamido)hafnium], after each inhibitor, on two surfaces. The first is a disordered RuO₂ layer on Ru(0001), with 3.8 OH per nm² (a model of ruthenium's native oxide), and the second is amorphous HfO₂ with 6.7 OH per nm²"], "method": "Plane-wave PAW DFT, on periodic slabs. Learned potentials quenched any glass and proposed the poses and paths, and r²SCAN+rVV10 refined the lowest, so it gives the structures, bond lengths and charges. The other functionals' energies are single points on those structures, with hybrids only where the slab has a gap. A lower pose or path may exist, and only a few sorts of first reaction were searched. On a layer those were up to three sorts at what is left of the surface, and one attack on the inhibitor.", "known_errors": "Such calculations failed our test of whether they predict a measured selectivity. A kinetic rule, which we fixed beforehand, turned their energies into a call of growth on one surface, on the other, or with no selectivity. It was right for 22 of 50 published cases (44%), where always saying “no selectivity” is right for 25. Of the 25 selective cases it got 6 and had 3 backwards, and it called 9 of the other 25 selective. Where all the functionals agreed it was right for 19 of 38. On 24 further cases it got 11, as does that same guess. This tests the slabs, the energies and that rule together, and says nothing of any one energy's accuracy. The simpler comparisons of rates that are given here weren't tested themselves, and neither they nor the methods' agreement should be read as a forecast of whether or where a film grows. Each surface is one small, ideal patch, which is taken to stay as it is. A rate is that of the most reactive site that was found, however scarce, so a face with few such sites can seem as reactive as one with many. Steps, grain boundaries, dirt, later reactions, the precursor's decomposition in the gas and the growth of nuclei are left out, so a ratio of first steps' rates isn't a film's selectivity. This method's transition states missed our check against measurements: r²SCAN+rVV10 put 18 of 19, mostly of small molecules on silicon and metals, lower against the gas than experiments do, and was off by 0.38 eV on average (76% of their mean size, or 3.7 decades in a rate at 250 °C), and rev-vdW-DF2 by 0.30 eV (59%). A second check judged r²SCAN+rVV10's mean errors by pass marks that we fixed beforehand. Its measurements are mostly of small molecules, and its desorptions mostly of weakly bound ones, near 200 K. The 55 free-energy barriers to desorption from metals were 22% off, mostly too high, which passes, but is no better than guessing one value for all (rev-vdW-DF2 was 30% off, mostly too low, and misses). Without Au and Ag r²SCAN+rVV10's error is 32%, which would miss. The 31 on bare oxides and graphite were 18% off, which passes (rev-vdW-DF2 was 29% off, and misses). The 20 prefactors of desorption were 1.5 decades off, mostly too high, which only just passes, but is no better than guessing one value for all. The 16 free-energy barriers to a first reaction on metals were 26% off, mostly too low, which misses (rev-vdW-DF2 was 26% off, mostly too low, and misses). The 14 free-energy barriers to a layer's decomposition on metals were 51% off, mostly too high, which misses, and is no better than guessing one value for all (rev-vdW-DF2 was 50% off, and misses). The worst was four times too high, in a perfect layer that left its fragments no free site, and 3 more layers gave no value. The 10 chances that a precursor reacts at a collision were 4.2 decades off, too high in 8, which misses, and is no better than guessing one value for all (rev-vdW-DF2 was 4.0 decades off, too high in 8, and misses). About half of those references are our estimates from the dose that saturates a face, whereas the calculation is for its best site. The 12 chances that H₂ or CH₄ reacts at a collision with a metal were 1.6 decades off, too high in 12, which passes (rev-vdW-DF2 was 1.0 decades off, too high in 10, and passes). The 43 full layers' densities were 27% off, which misses. On metals the outcome was right for 42 of 43 molecules that react on heating, and 18 of 27 that leave whole, which misses. Another 5 of its slowest cases hadn't ended. No rate was checked for a precursor of Mo, Ru or Hf, on a native oxide, or for any precursor on a layer.", "definitions": "Energies are electronic ones, in eV, with no zero-point term. A binding energy, a top and a reaction energy count from the surface and the molecule apart, and are negative where they lie lower. A reaction's top is its highest saddle, or what stands in for one, and its products may lie higher still. Its barrier is that top above the whole molecule's bound state, as it's given. No barrier was searched between that state and the gas or a path's start, so the desorption barrier is taken as the binding's size. A reaction's values are those of the site where its path was followed, and its product may lie lower at another. A table of the fastest reaction's rates takes each method's own fastest at each temperature. But on a layer each reaction's way in from the gas was followed too, and gives the top where it's the harder step. A star marks what is bound to the surface, and ·H a molecule or ligand that has taken up a hydrogen.", "rates": {"about": "Rates are by transition-state theory, from each named method's energies on r²SCAN+rVV10's structures, with a value for each temperature. The spread is the range of the methods' logarithms. rev-vdW-DF2 and optB88-vdW are close kin, so their agreement shows little. Gases are ideal, with their translation, rigid rotation, symmetry number and spin. Calculated vibrations are r²SCAN+rVV10's harmonic ones, of the whole molecule and of the surface's light atoms that it engages. A small imaginary one counts as real, and any under 50 cm⁻¹ is raised to that. Estimated vibrations come from a rule of ours, which turns a gas's rigid motions into soft vibrations and is fitted to calculated ones, so their prefactors are only typical ones. On 919 calculated states, most of them outside that fit, it misses the free energy's thermal part by 12% on average (about 13-fold in a rate at 280 °C), and by far more with bulky ligands, so it's shifted to match a like calculated state where there is one. For a bulky precursor that is bonded or reacting on an insulator's layer, that shift instead comes from fits of ours to how tightly its structure is held, made on about 4,000 calculated states. With each face left out in turn, they miss those states' thermal part by 5% on average (about threefold in a rate at 250 °C). They're less sure in the most crowded states, and at a top that is no saddle. On a conductor's layer the same fits are used, and are less sure, since they were made on insulators. They're corrected there by half of their mean miss on the clean face, for that precursor or else for others. Every site is taken to cover 0.2 nm², to match the calculated one, to ignore its neighbours and to trap each molecule that strikes it while it's empty. Desorption follows from that by detailed balance. “At once” marks a constant over kT/h, about 10¹³ s⁻¹, where this theory fails and no spread is given. A reaction's rate is how fast an unreacted site is converted for good, if that were its only reaction. A product can fall back until its by-product leaves, or until a further step uses it up, which is assumed to take a second. Only the time that a site spends unreacted is counted, so a rate can exceed that step's. The rate includes the wait for a molecule, so it can't exceed the collisions, and methods that all reach that limit may still differ on the barrier. Tunnelling, other conformers and a weakly bound molecule's free gliding are left out, so the spread isn't the whole error. These are single steps on an ideal face, and not rates of growth.", "celsius": [150, 250, 350], "pressures_Pa": {"precursor": 10, "inhibitor": 100}}, "surfaces": {"oxidised Ru": {"is": "a disordered RuO₂ layer on Ru(0001), with 3.8 OH per nm² (a model of ruthenium's native oxide)", "note": "This is one patch of 1.6 nm², whose sites differ from each other and from other patches', and it has many forms of much the same energy. Its thickness and oxygen content were set, and not calculated. In r²SCAN+rVV10 some of its Ru have weak moments, which weren't checked against a measurement.", "work_function_eV": {"r²SCAN+rVV10": 5.54}}, "HfO₂": {"is": "amorphous HfO₂ with 6.7 OH per nm²", "note": "This is one patch of 1.2 nm² of one glass, whose sites differ from each other and from other patches'.", "slab's_band_edges_from_the_vacuum_eV": {"r²SCAN+rVV10": {"highest_filled": -5.69, "lowest_empty": -1.4}, "HSE06-D3(BJ)": {"highest_filled": -6.39, "lowest_empty": -1.07}}}}, "precursor_on_the_clean_surfaces": {"oxidised Ru": {"cell": "1.57 nm², 132 atoms before the gas, 1×1 k-points and 540 eV", "doubts": ["Some of these results are doubtful; see the notes after them."], "whole_molecule": {"held_by": "1 bond between its Hf and the face's O, 2 bonds between its N and the face's Ru and 1 hydrogen bond between its N and the face's H", "shortest_distances_Å": {"its Hf to the face's O": 2.12, "its N to the face's Ru": 2.06, "its N to the face's H": 2.29}, "its_most_stretched_bond": "Hf–N, by 11%", "bader_charge_of_the_bound_molecule_e": 0.63, "binding_energy_eV": {"r²SCAN+rVV10": -3.82, "rev-vdW-DF2": -3.02, "optB88-vdW": -3.39, "spread": "0.80 eV (21%)"}, "vibrations": "calculated", "desorption": {"log10_rate_constant_per_second": {"r²SCAN+rVV10": [-20.9, -12.5, -6.9], "rev-vdW-DF2": [-11.3, -4.8, -0.4], "optB88-vdW": [-15.7, -8.4, -3.4], "spread": [9.6, 7.7, 6.5]}}}, "fastest_reaction_by_r²SCAN+rVV10_at_250_C": {"equation": "O–H* + Hf(NMe₂)₄ → O–Hf(NMe₂)₃* + HNMe₂", "sort": "exchange of its NMe₂ with the face's O–H", "lengths_at_its_top_Å": {"O–H, parting": 2.15, "H–N, forming": 1.02, "Hf–O, forming": 2.83}, "vibrations": "calculated"}, "other_reactions": [{"equation": "Hf(NMe₂)₄ → C₈H₂₃HfN₄* + H*, by C–H scission (one of its paths)", "doubts": ["Some of these results are doubtful; see the notes after them."], "r²SCAN+rVV10": {"reaction_energy_eV": -3.46}, "notes_on_the_results": {"doubts": ["At 250 °C its product mostly falls back.", "Its reaction energy is that of a lower form of the product, to which no way was calculated."]}}, {"equation": "Hf(NMe₂)₄ → C₈H₂₃HfN₄* + H*, by C–H scission (one of its paths)", "r²SCAN+rVV10": {"reaction_energy_eV": -4.07}}], "notes_on_the_results": {"doubts": ["The face has rearranged under the bound molecule, in that 1 of its Ru–O bonds parted. The binding includes that, and no barrier to it was searched for.", "In r²SCAN+rVV10 the sizes of the face's moments grow by 3 μB in all under the bound molecule, and the binding includes that change.", "The single point of the bound molecule has a force of 0.17 eV/Å, where the run that made its structure had 0.02."]}}, "HfO₂": {"doubts": ["Some of these results are doubtful; see the notes after them."], "whole_molecule": {"held_by": "1 bond between its Hf and the face's O, 1 bond between its N and the face's Hf and 1 hydrogen bond between its N and the face's H", "shortest_distances_Å": {"its Hf to the face's O": 2.13, "its N to the face's Hf": 2.33, "its N to the face's H": 1.88}, "its_most_stretched_bond": "Hf–N, by 11%", "bader_charge_of_the_bound_molecule_e": 0.07, "binding_energy_eV": {"r²SCAN+rVV10": -2.19, "rev-vdW-DF2": -1.83, "optB88-vdW": -2.14, "HSE06-D3(BJ)": -2.18, "ωB97M-V": -2.24, "spread": "0.41 eV (19%)"}, "vibrations": "calculated", "desorption": {"log10_rate_constant_per_second": {"r²SCAN+rVV10": [-2.5, 2.2, 5.5], "rev-vdW-DF2": [1.7, 5.7, 8.3], "optB88-vdW": [-1.9, 2.7, 5.9], "HSE06-D3(BJ)": [-2.4, 2.3, 5.5], "ωB97M-V": [-3.2, 1.7, 5.0], "spread": [4.9, 4.0, 3.3]}}}, "fastest_reaction_by_r²SCAN+rVV10_at_250_C": {"equation": "O–H* + Hf(NMe₂)₄ → O–Hf(NMe₂)₃* + HNMe₂", "doubts": ["Some of these results are doubtful; see the notes after them."], "sort": "exchange of its NMe₂ with the face's O–H", "lengths_at_its_top_Å": {"O–H, parting": 1.1, "H–N, forming": 1.5, "Hf–O, forming": 2.56}, "vibrations": "calculated and estimated", "notes_on_the_results": {"doubts": ["Another proposed path, which might be lower, came to nothing in DFT."]}}, "other_reactions": [{"equation": "Hf(NMe₂)₄ → HfC₈H₂₄N₄(H)*, with what it took from the face in brackets", "no_result": "DFT followed it, but its top, its product or its rate was unsound, so its values are left out. As calculated it wasn't clearly faster than those that are given, though it might be."}, {"equation": "Hf(NMe₂)₄ → Hf(NMe₂)₃* + NMe₂*", "no_result": "DFT followed it, but its top, its product or its rate was unsound, so its values are left out. As calculated it wasn't clearly faster than those that are given, though it might be."}], "notes_on_the_results": {"doubts": ["The face has rearranged under the bound molecule, in that 1 of its Hf–O bonds parted. The binding includes that, and no barrier to it was searched for."]}}}, "inhibitor_on_the_clean_surfaces": {"oxidised Ru": {"cell": "1.57 nm², 132 atoms before the gas, 1×1 k-points and 540 eV", "doubts": ["Some of these results are doubtful; see the notes after them."], "whole_molecule": {"held_by": "1 bond between its N and the face's Ru", "shortest_distances_Å": {"its N to the face's Ru": 2.05}, "bader_charge_of_the_bound_molecule_e": 0.25, "binding_energy_eV": {"r²SCAN+rVV10": -1.71, "rev-vdW-DF2": -1.36, "optB88-vdW": -1.5, "spread": "0.35 eV (20%)"}, "vibrations": "calculated", "desorption": {"log10_prefactor_per_second_at_250_C": 17.3, "log10_rate_constant_per_second": {"r²SCAN+rVV10": [-1.5, 2.1, 4.5], "rev-vdW-DF2": [2.6, 5.5, 7.4], "optB88-vdW": [1.0, 4.2, 6.3], "spread": [4.1, 3.4, 2.9]}}}, "fastest_reaction_by_r²SCAN+rVV10_at_250_C": {"equation": "pyridine → C₅H₄N* + H*, by C–H scission (one of its paths)", "sort": "scission of one of its C–H bonds", "lengths_at_its_top_Å": {"C–H, parting": 1.25, "H–O, forming": 1.39, "C–O, forming": 1.43}, "bader_charge_of_the_gas's_atoms_at_its_end_e": 1.32, "reaction_energy_eV": {"r²SCAN+rVV10": -1.74, "rev-vdW-DF2": -1.23, "optB88-vdW": -1.34, "spread": "0.51 eV (29%)"}, "vibrations": "calculated", "log10_prefactor_per_second_at_250_C": 12.4}, "other_reactions": [{"equation": "pyridine → C₅H₄N* + H*, by C–H scission (one of its paths)", "r²SCAN+rVV10": {"reaction_energy_eV": -0.55}, "notes_on_the_results": {"doubts": ["At 250 °C its product mostly falls back."]}}, {"equation": "pyridine → C₅H₅N*, with new covalent bonds", "doubts": ["Some of these results are doubtful; see the notes after them."], "r²SCAN+rVV10": {"reaction_energy_eV": -0.39}, "notes_on_the_results": {"doubts": ["At 250 °C its product mostly falls back.", "A stretch of its way has no located saddle, and a higher one may lie there."]}}], "notes_on_the_results": {"doubts": ["The face has rearranged under the bound molecule, in that 1 of its Ru–O bonds parted. The binding includes that, and no barrier to it was searched for."]}}, "HfO₂": {"whole_molecule": {"held_by": "1 bond between its N and the face's Hf", "shortest_distances_Å": {"its N to the face's Hf": 2.52}, "bader_charge_of_the_bound_molecule_e": 0.04, "binding_energy_eV": {"r²SCAN+rVV10": -1.37, "rev-vdW-DF2": -1.19, "optB88-vdW": -1.4, "HSE06-D3(BJ)": -1.48, "ωB97M-V": -1.47, "spread": "0.29 eV (21%)"}, "vibrations": "calculated", "desorption": {"log10_prefactor_per_second_at_250_C": 17.0, "log10_rate_constant_per_second": {"r²SCAN+rVV10": [2.2, 5.1, 7.0], "rev-vdW-DF2": [4.3, 6.8, 8.4], "optB88-vdW": [1.8, 4.7, 6.7], "HSE06-D3(BJ)": [0.9, 4.0, 6.1], "ωB97M-V": [1.0, 4.1, 6.2], "spread": [3.4, 2.8, 2.3]}}}, "reactions": "None was found, of the sorts that are searched."}}, "inhibitor_layers": {"oxidised Ru": {"form": "a layer of whole pyridine molecules (pyridine → pyridine*)", "doubts": ["Some of these results are doubtful; see the notes after them."], "molecules_in_the_cell": 3, "molecules_per_nm2": 1.9, "height_Å": 4.4, "bonds_to_the_face": {"N–Ru": {"for_each_molecule": 1.0, "mean_Å": 2.07}}, "share_of_the_face_hidden_from_above": 0.42, "widest_opening_from_above_Å": 6.2, "widest_opening_with_one_missing_Å": 7.8, "face's_protons_left_in_the_cell": {"O–H": 6}, "energy_of_adding_the_first_eV": {"r²SCAN+rVV10": -1.68, "rev-vdW-DF2": -1.48, "optB88-vdW": -1.62, "spread": "0.20 eV (12%)"}, "notes_on_the_results": {"doubts": ["The layer that we call full hides 42% of the face, not counting the face's own groups, and has an opening 6.2 Å wide. One more molecule can be added, and only our criterion on its energy stops the layer there."]}}, "HfO₂": {"form": "a layer of whole pyridine molecules (pyridine → pyridine*)", "doubts": ["Some of these results are doubtful; see the notes after them."], "molecules_in_the_cell": 2, "molecules_per_nm2": 1.7, "height_Å": 3.2, "bonds_to_the_face": {"N–Hf": {"for_each_molecule": 1.0, "mean_Å": 2.47}}, "share_of_the_face_hidden_from_above": 0.38, "widest_opening_from_above_Å": 7.4, "widest_opening_with_one_missing_Å": 9.1, "face's_protons_left_in_the_cell": {"O–H": 8}, "energy_of_adding_the_first_eV": {"r²SCAN+rVV10": -1.37, "rev-vdW-DF2": -1.19, "optB88-vdW": -1.4, "HSE06-D3(BJ)": -1.48, "ωB97M-V": -1.47, "spread": "0.29 eV (21%)"}, "notes_on_the_results": {"doubts": ["By r²SCAN+rVV10 this form wouldn't be taken up in 100 s at 100 Pa and then stay for a second, between 100 and 300 °C, so the layer may not form.", "The layer that we call full hides 38% of the face, not counting the face's own groups, and has an opening 7.4 Å wide. One more molecule can be added, and only our criterion on its energy stops the layer there."]}}}, "precursor_on_a_full_layer": {"oxidised Ru": {"note": "These take the layer as given, though r²SCAN+rVV10 doesn't show it to stay at 150 or 250 or 350 °C.", "cell": "1.57 nm², with 165 atoms in the slab and its layer, 1×1 k-points and a cutoff of 540 eV", "not_searched": ["No further reaction was searched, since in the learned potential the precursor reacts freely with the face itself."], "whole_molecule": {"held_by": "bonding of its Hf to the face's O and hydrogen bonding of its N to the face's H", "shortest_distances_Å": {"its N to the face's H": 1.82, "its Hf to the face's O": 2.2}, "height_of_its_Hf_above_the_undisturbed_layer's_highest_heavy_atom_Å": -1.8, "bader_charge_of_the_bound_molecule_e": 0.28, "binding_energy_eV": {"r²SCAN+rVV10": -1.63, "rev-vdW-DF2": -1.24, "optB88-vdW": -1.72, "spread": "0.48 eV (29%)"}, "vibrations": "estimated", "desorption": {"log10_prefactor_per_second_at_250_C": 22.8, "log10_rate_constant_per_second": {"r²SCAN+rVV10": [4.3, 7.9, 10.3], "rev-vdW-DF2": [9.0, 11.6, "at once"], "optB88-vdW": [3.2, 7.0, 9.5], "spread": [5.8, 4.6, null]}}}, "fastest_reaction_by_r²SCAN+rVV10_at_250_C": {"equation": "O–H* + Hf(NMe₂)₄ → O–Hf(NMe₂)₃* + HNMe₂", "sort": "exchange of its NMe₂ with the face's O–H", "lengths_at_its_top_Å": {"O–H, parting": 1.09, "H–N, forming": 1.51, "Hf–O, forming": 3.36}, "reaction_energy_with_the_by_product_in_the_gas_eV": {"r²SCAN+rVV10": -2.48, "rev-vdW-DF2": -2.2, "optB88-vdW": -2.55, "spread": "0.35 eV (14%)"}, "desorption_barrier_of_the_by_product_eV": "The products lie under 0.1 eV higher apart than where the path ended, which may be a strained state.", "vibrations": "estimated", "log10_prefactor_per_second_at_250_C": 12.1, "notes_on_the_results": {"doubts": ["The search met a form of the layer that lies 0.18 eV below the one that it was given, and its energies count from that."]}}, "notes_on_the_results": {"doubts": ["The search met a form of the layer that lies 0.18 eV below the one that it was given, and its energies count from that."]}}, "HfO₂": "It wasn't calculated, since this layer isn't shown to stay at any of these temperatures, by any of the methods."}, "precursor_on_a_layer_with_one_molecule_missing": {"oxidised Ru": {"note": "These take the layer as given, though r²SCAN+rVV10 doesn't show it to stay at 150 or 250 or 350 °C.", "cell": "1.57 nm², with 154 atoms in the slab and its layer, 1×1 k-points and a cutoff of 540 eV", "not_searched": ["No further reaction was searched, since in the learned potential the precursor reacts freely with the face itself."], "whole_molecule": {"held_by": "bonding of its Hf to the face's O and hydrogen bonding of its N to the face's H", "shortest_distances_Å": {"its N to the face's H": 1.8, "its Hf to the face's O": 2.12}, "height_of_its_Hf_above_the_undisturbed_layer's_highest_heavy_atom_Å": -2.0, "bader_charge_of_the_bound_molecule_e": 0.56, "binding_energy_eV": {"r²SCAN+rVV10": -2.05, "rev-vdW-DF2": -1.7, "optB88-vdW": -2.14, "spread": "0.44 eV (21%)"}, "vibrations": "estimated", "desorption": {"log10_prefactor_per_second_at_250_C": 22.9, "log10_rate_constant_per_second": {"r²SCAN+rVV10": [-0.6, 3.9, 6.9], "rev-vdW-DF2": [3.6, 7.3, 9.8], "optB88-vdW": [-1.7, 3.0, 6.2], "spread": [5.3, 4.3, 3.6]}}}}, "HfO₂": "It wasn't calculated, since this layer isn't shown to stay at any of these temperatures, by any of the methods."}, "comparison": {"about": "These are calculated steps on ideal slabs, and no forecast of whether or where a film grows, even where the methods agree. A rule that we built on such steps called 22 of 50 published cases of selective deposition rightly (44%), where always saying “no selectivity” gets 25. What follows comes from the same states as the rates above. The precursor's uptake is how often an empty site gains it for at least a second. Where the bound molecule stays that long, every collision is assumed to count, less any that a calculated saddle before that state turns back. Otherwise it's the collisions times the chance of its likeliest reaction that leaves its central atom there. It has a range where a product can fall back or carry that atom off, or where the whole molecule, if it ignored its neighbours, would fill most sites but leaves within a second, as the further step that uses that state up takes a second or no time. Where r²SCAN+rVV10 has a by-product leave within that second, its calculated exit is the further step, and gives no range. By our own criterion the inhibitor stays where a lone molecule takes the layer's form within 100 s at 100 Pa, and then can't return to the gas within a second. A form that loses an H to a metal, or an acidic one to a bare metallic nitride's N or a metal's adsorbed O (whose hop to the metal is assumed), stays instead unless it's over 0.2 eV uphill in free energy, with that H adsorbed or gone as H₂ at 0.1 Pa, and always where we lack the H's energy. The layer is then taken to be complete, unless heat removes one of its molecules, or takes one over the top of a scission on a metal (other than a β hydrogen's), within a second, which may only thin it, and the precursor then has no rate. Nor has it where a form that wouldn't last crosses such a top, or loses one of two fragments other than H, sooner than it returns to the gas. Otherwise, where no form stays the surface is taken to be clean, though a few molecules may still break there, and where only another form does, whose layer wasn't calculated, the precursor has no rate. A layer is full by our own cut-off on what a further molecule gains, and a missing molecule's site is as it was before the inhibitor came. Further bonds, cross-links and reactions of a molecule's leftover ligands are left out, and only a few sorts of loss were searched. A form that has given off a by-product is assumed not to return, though on a hydroxylated oxide it might, by taking a neighbouring OH's proton.", "the_inhibitor's_fate": {"oxidised Ru": {"r²SCAN+rVV10": ["is thinned by heat", "reacts too slowly to stay", "reacts too slowly to stay"], "rev-vdW-DF2": ["reacts too slowly to stay", "reacts too slowly to stay", "doesn't stay"], "optB88-vdW": ["has no known fate (its layer's energies and a lone molecule's disagree)", "reacts too slowly to stay", "reacts too slowly to stay"]}, "HfO₂": {"r²SCAN+rVV10": ["doesn't stay", "doesn't stay", "doesn't stay"], "rev-vdW-DF2": ["doesn't stay", "doesn't stay", "doesn't stay"], "optB88-vdW": ["doesn't stay", "doesn't stay", "doesn't stay"], "HSE06-D3(BJ)": ["doesn't stay", "doesn't stay", "doesn't stay"], "ωB97M-V": ["doesn't stay", "doesn't stay", "doesn't stay"]}}, "log10_of_the_precursor's_uptake_on_oxidised Ru_over_that_on_HfO₂": {"without the inhibitor": {"r²SCAN+rVV10": [0.0, 0.0, 0.0], "rev-vdW-DF2": [0.0, 0.0, 0.2], "optB88-vdW": [0.0, 0.0, 0.0], "spread": [0.0, 0.0, 0.2]}}, "at_250_C": {"the inhibitor": "By r²SCAN+rVV10, on oxidised Ru the inhibitor reacts too slowly to stay, and on HfO₂ it doesn't stay.", "without the inhibitor": "By r²SCAN+rVV10, on oxidised Ru the precursor binds by 3.8 eV and stays, and is assumed to be taken up at every collision, which is an upper limit, as any barrier on its way in is left out. On oxidised Ru the face has to rearrange to reach its bound state. On HfO₂ the precursor is taken up by reacting (O–H* + Hf(NMe₂)₄ → O–Hf(NMe₂)₃* + HNMe₂), at about 10^4 s⁻¹. Its calculated uptake is within tenfold on the two by all 3 methods. It's over 1 s⁻¹ on both by all 3 methods."}}}